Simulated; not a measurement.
{"formula": "La2OsO5", "space_group": "I4/m", "property": "Bader charges", "method": {"name": "r²SCAN, with Bader's analysis of the density", "program": "our DFT code", "known_error": "In our tests on over 100 crystals, our DFT code's and VASP's mean charges of an element differed by 0.01 e in the median, and by about 0.3 e at most, in perchlorates, where our DFT code's match a calculation with all the electrons."}, "notes": ["Sites are numbered by element in the order of the structure's list, and are given only where an element's atoms differ by 0.05 e or more.", "A Bader charge is not an oxidation state: in a salt it's usually smaller, and in an alloy it also counts how the atoms share the space.", "Our own script averages the atoms' charges, and gives any maximum of the density on a bond between two like atoms of a non-metal or metalloid to those atoms.", "The values leave out spin–orbit coupling.", "The remaining notes are on the crystal's structure and ground state.", "The magnetic orders were compared without spin–orbit coupling, which is strong on Os, and can change which is lowest.", "r²SCAN can choose the wrong magnetic order, or give one to a crystal that really has none."], "caution": "The crystal's structure or ground state is in some doubt; see the notes after the results.", "values": {"mean_charges_e": {"La": 2.2, "Os": 1.75, "O": -1.23}, "charges_of_unlike_sites_e": {"O1": -1.36, "O2": -1.19}, "mean_basin_volumes_Å3": {"La": 18.4, "Os": 13.7, "O": 14.1}}, "structure": {"cell": {"a": 8.96, "c": 6.028}, "sites": [["La", "8h", 0.1055, 0.3182, 0], ["Os", "4e", 0, 0, 0.318], ["O", "4d", 0, 0.5, 0.25], ["O", "16i", 0.0942, 0.8137, 0.2413]], "relaxed_in": "r²SCAN", "starting_structure": "a calculated one from the Open Quantum Materials Database"}, "ground_state": {"method": "r²SCAN", "program": "our DFT code", "energy_above_hull_meV_per_atom": 0, "magnetic_order": "antiferromagnetic"}, "notes_on_the_results": {"notes": ["The remaining notes are on the crystal's structure and ground state.", "Without a U, the gap in r²SCAN of a compound with moments on an open d shell can be several times too narrow."]}, "run_times": {"this_property": ["Our DFT code, r²SCAN single point with Bader charges (16 atoms, 192 k-points, spin-polarised): 45 s on 16 vCPUs (Intel Xeon)."]}}